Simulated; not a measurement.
{"formula": "CaCuN", "space_group": "P4_2/mmc", "property": "Seebeck coefficient against doping and temperature", "of": {"carriers": "holes"}, "method": {"name": "Boltzmann equation at a constant relaxation time, on r²SCAN's bands with spin–orbit coupling", "program": "The DFT code and BoltzTraP2 26.3.1", "known_error": "In our tests on 18 doped crystals with gaps under 1 eV in r²SCAN, it missed 76 measured coefficients by 24 μV/K in the median, and nine in ten by under 100."}, "notes": ["BoltzTraP2 interpolated the bands from 432 k-points that symmetry leaves distinct, and misses further points near the edges by about 1 meV.", "The undoped values hang on the gap, and the coefficient above all on the assumption that electrons and holes have the same relaxation time. At 300 K they hold only for a perfect crystal, since a real one's defects can outnumber so few carriers. At 300 K the coefficient can be tens of μV/K off, since the sums count no state over 18 kT from the Fermi level.", "Each mass is that of one parabolic band with as many holes and the same conductivity or Seebeck coefficient. Those are of the holes alone, and count the undoped crystal's own among them.", "While one sign of carrier conducts, the coefficient depends on how the relaxation time changes with energy, and not on its length. The second set of values has scattering in proportion to the density of states, which in doped crystals missed measurements by more, nearly always falling short, and sometimes had the wrong sign.", "Doping only moves the Fermi level in the static crystal's bands, which is crude at 10²¹ per cm³. Phonon drag and polarons are left out, and whether the crystal can be so doped or so heated isn't calculated."], "caution": "Some of these results are doubtful; see the notes after them.", "structure": {"cell": {"a": 3.667, "c": 6.755}, "sites": [["Ca", "2e", 0, 0, 0.25], ["Cu", "2b", 0.5, 0.5, 0], ["N", "2c", 0, 0.5, 0]], "relaxed_in": "r²SCAN", "starting_structure": "a calculated one from the Alexandria database"}, "values": {"net_doping_per_cm3": [1e+18, 1e+19, 1e+20, 1e+21], "seebeck_coefficient_microvolt_per_K": {"300 K": [756, 558, 360, 171], "600 K": [-194, 411, 427, 233], "900 K": [-179, -125, 311, 266]}, "seebeck_coefficient_with_scattering_by_density_of_states_microvolt_per_K": {"300 K": [673, 515, 320, 146], "600 K": [-363, -365, 318, 217], "900 K": [-262, -272, -228, 226]}, "seebeck_coefficient_by_axis_microvolt_per_K": {"a": {"300 K": [756, 558, 360, 170], "600 K": [-181, 421, 427, 233], "900 K": [-172, -116, 317, 266]}, "c": {"300 K": [785, 600, 408, 253], "600 K": [-413, -117, 486, 309], "900 K": [-319, -312, 27, 308]}}, "conductivity_over_relaxation_time_1e18_per_ohm_m_s": {"300 K": [0.019, 0.19, 1.9, 18], "600 K": [0.19, 0.22, 1.8, 18], "900 K": [1.8, 1.7, 2.1, 17]}, "conductivity_over_relaxation_time_by_axis_1e18_per_ohm_m_s": {"a": {"300 K": [0.028, 0.28, 2.8, 27], "600 K": [0.26, 0.33, 2.6, 26], "900 K": [2.6, 2.4, 3.1, 25]}, "c": {"300 K": [0.00026, 0.0026, 0.025, 0.27], "600 K": [0.031, 0.013, 0.045, 0.49], "900 K": [0.26, 0.22, 0.12, 0.62]}}, "undoped_seebeck_coefficient_microvolt_per_K": {"300 K": -540, "600 K": -274, "900 K": -185}, "undoped_seebeck_coefficient_with_scattering_by_density_of_states_microvolt_per_K": {"300 K": -693, "600 K": -348, "900 K": -261}, "undoped_seebeck_coefficient_by_axis_microvolt_per_K": {"a": {"300 K": -501, "600 K": -265, "900 K": -178}, "c": {"300 K": -744, "600 K": -412, "900 K": -319}}, "undoped_conductivity_over_relaxation_time_1e18_per_ohm_m_s": {"300 K": 0.00059, "600 K": 0.21, "900 K": 1.9}, "undoped_conductivity_over_relaxation_time_by_axis_1e18_per_ohm_m_s": {"a": {"300 K": 0.00074, "600 K": 0.29, "900 K": 2.7}, "c": {"300 K": 0.00029, "600 K": 0.038, "900 K": 0.27}}, "undoped_carriers_of_each_sign_per_cm3": {"300 K": 5100000000000000.0, "600 K": 2.3e+18, "900 K": 2.2e+19}, "fermi_level_below_the_valence_band_top_eV": {"300 K": [-0.16, -0.1, -0.04, 0.03], "600 K": [-0.32, -0.26, -0.14, -0.01], "900 K": [-0.37, -0.35, -0.25, -0.06]}, "conductivity_mass_in_electron_masses": {"300 K": [1.5, 1.5, 1.5, 1.5], "600 K": [1.6, 1.6, 1.6, 1.6], "900 K": [1.7, 1.7, 1.7, 1.7]}, "seebeck_mass_in_electron_masses": {"300 K": [7.6, 7.6, 7.6, 7.4], "600 K": [6.6, 6.6, 6.6, 6.4], "900 K": [5.8, 5.8, 5.8, 5.7]}, "highest_power_factor_over_relaxation_time_1e10_W_per_m_K2_s": {"300 K": 54, "600 K": 95, "900 K": 120}, "doping_at_that_power_factor_per_cm3": {"300 K": 1e+21, "600 K": 1e+21, "900 K": 1e+21}, "seebeck_coefficient_at_that_power_factor_microvolt_per_K": {"300 K": 171, "600 K": 233, "900 K": 266}, "gap_of_these_bands_eV": 0.47}, "ground_state": {"method": "r²SCAN", "program": "dft", "energy_above_hull_meV_per_atom": 0, "magnetic_order": "none"}, "notes_on_the_results": {"notes": ["The undoped crystal's own electrons and holes change the coefficient by 10 μV/K or more up to 10¹⁹ per cm³ at 600 K and up to 10²⁰ at 900 K, and the second set's often at heavier doping and lower temperature too. Those values, of which some even have their sign reversed, hang on the gap, and on giving electrons and holes the same relaxation time. r²SCAN usually makes a gap too narrow. HSE06 gives these bands a gap of 1.36 eV.", "The bands have a gap of 0.47 eV, against a gap of 0.48 eV without spin–orbit coupling.", "Within 0.3 eV of their top, the valence bands have maxima at R (2 valleys), at M (one valley), at M (one valley, 0.03 eV lower) and at M (one valley, 0.06 eV lower). Valleys with a barrier of under 15 meV between them count as one.", "The values without an axis are for grains of all orientations side by side. It can conduct under 5% as well along c as it does at best, so the coefficient there is of little use, and a few carriers of the other sign can set it.", "The highest power factor is sought among the dopings of 10¹⁷ to 10²¹ per cm³ that give the coefficient the carriers' own sign, and leave the Fermi level within 0.5 eV of the gap. At 300, 600 and 900 K it is still rising at one of those limits.", "The remaining notes are on the crystal's structure and ground state.", "In r²SCAN, a gap as narrow as this crystal's is often half the real one, or less."]}, "run_times": {"this_property": ["r²SCAN+SOC single point with band energies, 3 runs (6 atoms, 192 k-points): from 8 s (bands at 50 k-points) to 15 s (bands at 251 k-points) on 16 vCPUs (AMD EPYC), summing to 35 s.", "r²SCAN+SOC single point with band energies (6 atoms, 192 k-points, bands at 7 k-points): 12 s on 4 vCPUs (AMD EPYC).", "BoltzTraP2, band interpolation and Boltzmann transport (6 atoms, 8 bands, 432 irreducible k-points): 17 s on 4 vCPUs (AMD EPYC).", "BoltzTraP2, band interpolation and search for valleys (6 atoms, 8 bands, 432 irreducible k-points): 19 s on 4 vCPUs (AMD EPYC).", "Together these used 13 vCPU-minutes."]}}